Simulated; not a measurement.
{"formula": "Zr2Co3Ga5", "space_group": "Ibam", "property": "relaxed structure and formation energy", "method": {"name": "r²SCAN", "program": "dft", "known_error": "On magnetic metals in our tests, it missed measured formation enthalpies by 0.08 eV per atom and volumes by 2% on average. Its competing phases and elements may have used any of our builds. Put on one zero, their energies agreed within 0.13 meV per atom in nine of ten, but about one magnetic run in fifty ended in another state."}, "notes": ["A learned potential took the relaxation's first steps, and DFT finished it. No distortion of lower symmetry was looked for, except any that an order of spins or orbitals brings, so the crystal may be unstable against one.", "The hull is built from a list of measured and predicted phases of these elements, in the same method. Most of those were relaxed by a learned potential and then loosely by DFT, which in a few left the potential's cell as it was.", "In our tests the cohesive energies of 22 transition metals missed by 0.4 eV per atom on average, and a compound carries its elements' errors in proportion.", "The states at the Fermi level are averaged over about 0.1 eV.", "A label such as Co1 counts that element's sites, in the structure's order.", "The formation energy is relative to ω-Zr (lower in r²SCAN than its usual form), ferromagnetic fcc Co (lower in r²SCAN than its usual form) and α-Ga.", "Our list of phases has no other structure of this formula, so none was compared.", "r²SCAN puts the magnetic metals Cr, Fe and Co too low in energy beside many of their compounds, so one that has been made can seem unstable, most of all where that element is among its competing phases. In our tests, the formation energies of CoSb, Co₂P, Zr₂Co, HfCo₂, FeGe, FeSi and Cr₃Si lay about 0.1 to 0.2 eV per atom above measured ones, but those of Pt's alloys with Cr or Fe (CrPt₃, FePt, FePt₃ and Fe₃Pt) lay about as far below.", "r²SCAN can give a metal moments that are too large, or that the real one lacks, and can choose the wrong order."], "caution": "Some of these results are doubtful; see the notes after them.", "structure": {"cell": {"a": 9.282, "b": 12.238, "c": 5.272}, "sites": [["Zr", "8j", 0.2233, 0.35, 0], ["Co", "4a", 0, 0, 0.25], ["Co", "8j", 0.0786, 0.6512, 0], ["Ga", "4b", 0.5, 0, 0.25], ["Ga", "8g", 0, 0.2008, 0.25], ["Ga", "8j", 0.1885, 0.0841, 0]], "relaxed_in": "r²SCAN", "before_relaxation": {"source": "a calculated one from the Alexandria database", "space_group": "Ibam", "cell": {"a": 9.354, "b": 12.311, "c": 5.298}, "sites": [["Zr", "8j", 0.2216, 0.3488, 0], ["Co", "4a", 0, 0, 0.25], ["Co", "8j", 0.0817, 0.6524, 0], ["Ga", "4b", 0.5, 0, 0.25], ["Ga", "8g", 0, 0.1993, 0.25], ["Ga", "8j", 0.1877, 0.0787, 0]]}}, "values": {"formation_energy_eV_per_atom": -0.398, "energy_above_hull_meV_per_atom": 51, "cohesive_energy_eV_per_atom": 4.37, "band_gap_eV": 0.0, "states_at_fermi_level_per_eV_per_atom": 0.31, "unenhanced_sommerfeld_coefficient_mJ_per_K2_per_mol_of_atoms": 0.73, "density_g_per_cm3": 7.85, "volume_Å3_per_atom": 14.97, "magnetic_order": "ferromagnetic", "kind_of_order_is_decided_in_this_method": false, "net_moment_μB_per_formula_unit": 2.1, "dimensions_of_bonding": 3, "is_polar": false, "nearest_neighbours_Å": {"Co–Ga": 2.31, "Zr–Co": 2.8}, "neighbours": {"Zr": "4 Co (1 at 2.80, 2 at 2.96 and 1 at 3.05 Å), 10 Ga at 2.88 to 3.27 Å and 2 Zr at 3.63 Å [2 more Co at 3.42 Å]", "Co1": "6 Ga (4 at 2.42 and 2 at 2.46 Å) and 2 Co at 2.64 Å", "Co2": "5 Ga (1 at 2.31, 2 at 2.36 and 2 at 2.39 Å), 4 Zr (1 at 2.80, 2 at 2.96 and 1 at 3.05 Å) and 2 Co at 3.01 Å", "Ga1": "4 Co at 2.39 Å, 2 Ga at 2.64 Å and 4 Zr at 3.07 Å", "Ga2": "3 Co (2 at 2.36 and 1 at 2.46 Å), 4 Ga (2 at 2.61 and 2 at 2.64 Å) and 4 Zr (2 at 2.95 and 2 at 3.06 Å)", "Ga3": "3 Co (1 at 2.31 and 2 at 2.42 Å), 2 Ga at 2.61 Å and 4 Zr (2 at 2.88, 1 at 2.98 and 1 at 3.27 Å)"}, "lowest_mixture_of_other_formulas": [{"formula": "ZrCoGa2", "space_group": "I4mm", "share_of_atoms": 0.693, "formation_energy_eV_per_atom": -0.514, "structure_is_from": "the Materials Project"}, {"formula": "ZrCo6Ga6", "space_group": "Immm", "share_of_atoms": 0.26, "formation_energy_eV_per_atom": -0.286, "structure_is_from": "Alexandria"}, {"formula": "ZrCoGa5", "space_group": "P4/mmm", "share_of_atoms": 0.047, "formation_energy_eV_per_atom": -0.412, "structure_is_from": "the Materials Project"}], "energy_above_that_mixture_meV_per_atom": 51}, "notes_on_the_results": {"notes": ["The magnetic order is undecided, since the lowest states are too close to rank with confidence."]}, "run_times": {"relaxation_and_ground_state": ["The learned potential PET-OMat, first guess at the structure, which DFT may not use (20 atoms): 9 s on 4 vCPUs (Intel Xeon).", "r²SCAN single point, 2 runs (20 atoms): 22 s (45 k-points, spin-polarised) and 29 s (135 k-points, light settings) on 4 vCPUs.", "r²SCAN single point, 16 runs: from 10 s (20 atoms, 144 k-points, spin-polarised, light settings) to 2.4 min (40 atoms, 72 k-points, spin-polarised, light settings) on 16 vCPUs, summing to 16 min.", "r²SCAN relaxation, 4 runs (6 steps): from 19 s (20 atoms, 135 k-points) to 3.7 min (40 atoms, 72 k-points, spin-polarised) on 16 vCPUs (Intel Xeon), summing to 5.4 min.", "r²SCAN single point, 2 runs (20 atoms, 135 k-points, spin-polarised, light settings): 1.9 to 2.5 min each on 16 vCPUs (Intel Xeon).", "r²SCAN single point with band energies (20 atoms, 288 k-points, bands at 141 k-points, spin-polarised): 71 s on 16 vCPUs (Intel Xeon).", "Together these used 7.4 vCPU-hours."]}}